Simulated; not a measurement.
{"formula": "AgZnIn4", "space_group": "P4/mmm", "property": "relaxed structure and formation energy", "method": {"name": "r²SCAN", "program": "dft", "known_error": "On alloys and other crystals with few anions or none in our tests, it missed measured formation enthalpies by 0.05 eV per atom and volumes by 1.5% on average. Its competing phases and elements may have used any of our builds. Put on one zero, their energies agreed within 0.13 meV per atom in nine of ten, but about one magnetic run in fifty ended in another state."}, "notes": ["A learned potential took the relaxation's first steps, and DFT finished it. No distortion of lower symmetry was looked for, except any that an order of spins or orbitals brings, so the crystal may be unstable against one.", "The hull is built from a list of measured and predicted phases of these elements, in the same method. Most of those were relaxed by a learned potential and then loosely by DFT, which in a few left the potential's cell as it was.", "In our tests the cohesive energies of 22 transition metals missed by 0.4 eV per atom on average, and a compound carries its elements' errors in proportion.", "The states at the Fermi level are averaged over about 0.1 eV.", "The formation energy is relative to fcc Ag, hcp Zn and tetragonal In.", "Our list of phases has no other structure of this formula, so none was compared."], "structure": {"cell": {"a": 4.619, "c": 6.653}, "sites": [["Ag", "1a", 0, 0, 0], ["Zn", "1d", 0.5, 0.5, 0.5], ["In", "4i", 0, 0.5, 0.2537]], "relaxed_in": "r²SCAN", "before_relaxation": {"source": "a guess, made by putting other elements into another crystal's structure, and relaxing or resizing it with learned potentials", "space_group": "P4/mmm", "cell": {"a": 4.65, "c": 6.551}, "sites": [["Ag", "1a", 0, 0, 0], ["Zn", "1d", 0.5, 0.5, 0.5], ["In", "4i", 0, 0.5, 0.2516]]}}, "values": {"formation_energy_eV_per_atom": -0.044, "energy_above_hull_meV_per_atom": 0, "cohesive_energy_eV_per_atom": 2.37, "band_gap_eV": 0.0, "states_at_fermi_level_per_eV_per_atom": 0.36, "unenhanced_sommerfeld_coefficient_mJ_per_K2_per_mol_of_atoms": 0.85, "density_g_per_cm3": 7.4, "volume_Å3_per_atom": 23.65, "magnetic_order": "none", "dimensions_of_bonding": 3, "is_polar": false, "nearest_neighbours_Å": {"Zn–In": 2.83, "Ag–In": 2.86}, "neighbours": {"Ag": "8 In at 2.86 Å [cube]", "Zn": "8 In at 2.83 Å [cube]", "In": "2 Zn at 2.83 Å, 2 Ag at 2.86 Å and 6 In (4 at 3.27, 1 at 3.28 and 1 at 3.38 Å)"}, "lowest_mixture_of_other_formulas": [{"formula": "Ag3ZnIn8", "space_group": "Pm-3m", "share_of_atoms": 0.667, "formation_energy_eV_per_atom": -0.052, "structure_is_by_analogy": true}, {"formula": "ZnIn2", "space_group": "Fm-3m", "share_of_atoms": 0.333, "formation_energy_eV_per_atom": -0.011, "structure_is_from": "Alexandria"}], "energy_above_that_mixture_meV_per_atom": -6}, "notes_on_the_results": {"notes": ["The relaxed crystal is itself among the listed phases, one built by analogy with a form of AgAuIn₄.", "No lower state came from starting with parallel spins."]}, "run_times": {"relaxation_and_ground_state": ["The learned potential PET-MAD, first guess at the structure, which DFT may not use (6 atoms): 9 s on 4 vCPUs (AMD EPYC).", "r²SCAN single point, 5 runs (6 atoms): from 7 s (216 k-points, light settings) to 10 s (216 k-points, spin-polarised, light settings) on 4 vCPUs (AMD EPYC), summing to 44 s.", "r²SCAN relaxation (6 atoms, 256 k-points, 5 steps): 16 s on 4 vCPUs (AMD EPYC).", "r²SCAN relaxation (6 atoms, 640 k-points, 5 steps): 11 s on 16 vCPUs (AMD EPYC).", "r²SCAN single point with band energies (6 atoms, 288 k-points, bands at 157 k-points): 13 s on 4 vCPUs (AMD EPYC).", "Together these used 8.4 vCPU-minutes."]}}